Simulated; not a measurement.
{"formula": "La11Mg9Pd4", "space_group": "Cmmm", "property": "electric field gradients and quadrupole couplings", "method": {"name": "r²SCAN", "program": "our DFT code", "known_error": "In our tests on 74 crystals, none a known magnet or with a U, 83 quadrupole couplings lay typically 10% from the measured ones, but small ones can be far off, and in four salts with nearly degenerate d orbitals Fe's Mössbauer splittings were mostly 1.6 to 3 times too large."}, "notes": ["The gradients are for atoms at rest. Vzz is the tensor's principal value of largest size. A coupling is the size of eQVzz/h, for the isotope's tabulated quadrupole moment Q (Stone, IAEA, INDC(NDS)-0833, 2021). A site's number counts its element's sites in the structure's order.", "The gradient at Pd is what is left of large parts that cancel. In our repeats of gradients over 0.3 × 10²¹ V/m² that passed our other checks, our DFT code's and VASP's sizes differed by over a quarter at 3 of 36 sites of Pd and 12 of 55 of Pt.", "The gradients are those of the magnetic state, whose order, uneven filling of the orbitals or slight distortion can give a site a gradient or an asymmetry that the structure's symmetry forbids. Where it makes a site's atoms differ, the largest is given. An NQR line leaves out the hyperfine field of that order, which would split it."], "caution": "Some of these results are doubtful; see the notes after them.", "structure": {"cell": {"a": 15.319, "b": 23.02, "c": 3.928}, "sites": [["La", "2a", 0, 0, 0], ["La", "4g", 0.3089, 0, 0], ["La", "4i", 0, 0.1582, 0], ["La", "4i", 0, 0.3724, 0], ["La", "8p", 0.2549, 0.3291, 0], ["Mg", "2c", 0.5, 0, 0.5], ["Mg", "8q", 0.1037, 0.2619, 0.5], ["Mg", "8q", 0.1467, 0.0709, 0.5], ["Pd", "8q", 0.1507, 0.3995, 0.5]], "relaxed_in": "r²SCAN", "starting_structure": "a guess, made by putting other elements into a known structure and scaling its cell"}, "values": {"sites": {"La1": {"Vzz_1e21_V_per_m2": 12.4, "asymmetry": 0.2, "Vzz_axis": "along b (towards a neighbouring La)", "isotope": "139La", "quadrupole_coupling_size_MHz": 61.7, "highest_NQR_line_MHz": 13.2}, "La2": {"Vzz_1e21_V_per_m2": -3.89, "asymmetry": 0.27, "Vzz_axis": "along b", "isotope": "139La", "quadrupole_coupling_size_MHz": 19.4, "highest_NQR_line_MHz": 4.12}, "La3": {"Vzz_1e21_V_per_m2": 5.62, "asymmetry": 0.97, "isotope": "139La", "quadrupole_coupling_size_MHz": 28.0, "highest_NQR_line_MHz": 5.39}, "La4": {"Vzz_1e21_V_per_m2": -3.0, "asymmetry": 0.73, "Vzz_axis": "along a", "isotope": "139La", "quadrupole_coupling_size_MHz": 14.9, "highest_NQR_line_MHz": 3.02}, "La5": {"Vzz_1e21_V_per_m2": 5.43, "asymmetry": 0.68, "Vzz_axis": "at 80° to its shortest bond (to Pd)", "isotope": "139La", "quadrupole_coupling_size_MHz": 27.1, "highest_NQR_line_MHz": 5.51}, "Mg1": {"Vzz_1e21_V_per_m2": 0.24, "asymmetry": 0.12, "isotope": "25Mg", "quadrupole_coupling_size_MHz": 1.18, "highest_NQR_line_MHz": 0.352}, "Mg2": {"Vzz_1e21_V_per_m2": 0.33, "asymmetry": 0.87, "isotope": "25Mg", "quadrupole_coupling_size_MHz": 1.59, "highest_NQR_line_MHz": 0.429}, "Mg3": {"Vzz_1e21_V_per_m2": -0.27, "asymmetry": 0.96, "isotope": "25Mg", "quadrupole_coupling_size_MHz": 1.29, "highest_NQR_line_MHz": 0.344}, "Pd": {"Vzz_1e21_V_per_m2": 10.4, "asymmetry": 0.4, "isotope": "105Pd", "quadrupole_coupling_size_MHz": 166, "highest_NQR_line_MHz": 48.5}}}, "ground_state": {"method": "r²SCAN", "program": "our DFT code", "energy_above_hull_meV_per_atom": 1, "magnetic_order": "antiferromagnetic", "kind_of_order_is_decided_in_this_method": false}, "notes_on_the_results": {"notes": ["At Mg1, Mg2, Mg3 and Pd, a coarser mesh of k-points may change the gradient by up to a quarter, or by 0.04 × 10²¹ V/m² where it is small.", "Where the asymmetry is near 1, Vzz's sign and axis say little.", "The remaining notes are on the crystal's structure and ground state.", "The magnetic order is undecided, since the lowest states are too close to rank with confidence. DFT often gives a metal weak moments that the real one lacks, so this one's may not be real."]}, "run_times": {"this_property": ["Our DFT code, r²SCAN single point with electric field gradients, 2 runs (48 atoms, spin-polarised): 6.2 min (54 k-points) and 6.9 min (84 k-points) on 16 vCPUs (Intel Xeon)."]}}